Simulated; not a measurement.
{"formula": "PbMgFe2O6", "space_group": "R3", "property": "electric field gradients and quadrupole couplings", "method": {"name": "r²SCAN+U (U = 2.5 eV on Fe)", "program": "dft", "known_error": "In our tests on 74 crystals, none a known magnet or with a U, 83 quadrupole couplings lay typically 10% from the measured ones, but small ones can be far off, and in four salts with nearly degenerate d orbitals Fe's Mössbauer splittings were mostly 1.6 to 3 times too large."}, "notes": ["The gradients are for atoms at rest. Vzz is the tensor's principal value of largest size. A coupling is the size of eQVzz/h, for the isotope's tabulated quadrupole moment Q (Stone, IAEA, INDC(NDS)-0833, 2021). A site's number counts its element's sites in the structure's order.", "Spin–orbit coupling is left out, which can move the gradients at and beside Pb. In our tests it moved some heavy elements' by next to nothing, and Bi's in Bi₂Se₃ by over half.", "We haven't compared a gradient at Pb with measurement, so the known error doesn't cover it.", "The gradients are those of the magnetic state, whose order, uneven filling of the orbitals or slight distortion can give a site a gradient or an asymmetry that the structure's symmetry forbids. Where it makes a site's atoms differ, the largest is given. An NQR line leaves out the hyperfine field of that order, which would split it.", "The remaining notes are on the crystal's structure and ground state.", "In our tests on oxides, the gap in r²SCAN with a U missed measured ones by 0.5 eV on average, and was about as often too wide as too narrow.", "r²SCAN+U can choose the wrong magnetic order, or give one to a crystal that really has none."], "caution": "Some of these results are doubtful; see the notes after them.", "values": {"sites": {"Pb": {"Vzz_1e21_V_per_m2": 14.2, "asymmetry": 0.0}, "Mg": {"Vzz_1e21_V_per_m2": 0.6, "asymmetry": 0.0, "Vzz_axis": "along c", "isotope": "25Mg", "quadrupole_coupling_size_MHz": 2.9, "highest_NQR_line_MHz": 0.869}, "Fe1": {"Vzz_1e21_V_per_m2": 2.77, "asymmetry": 0.0}, "Fe2": {"Vzz_1e21_V_per_m2": 1.28, "asymmetry": 0.0}, "O1": {"Vzz_1e21_V_per_m2": -4.52, "asymmetry": 0.09, "isotope": "17O", "quadrupole_coupling_size_MHz": 2.8, "highest_NQR_line_MHz": 0.838}, "O2": {"Vzz_1e21_V_per_m2": -7.63, "asymmetry": 0.93, "isotope": "17O", "quadrupole_coupling_size_MHz": 4.72, "highest_NQR_line_MHz": 1.26}}}, "structure": {"cell": {"a": 5.244, "c": 13.992}, "sites": [["Pb", "3a", 0, 0, 0], ["Mg", "3a", 0, 0, 0.4943], ["Fe", "3a", 0, 0, 0.2802], ["Fe", "3a", 0, 0, 0.7882], ["O", "9b", 0.019, 0.6455, 0.552], ["O", "9b", 0.0236, 0.3891, 0.0544]], "relaxed_in": "r²SCAN+U (U = 2.5 eV on Fe)", "starting_structure": "a calculated one from the Alexandria database"}, "ground_state": {"method": "r²SCAN+U", "program": "dft", "energy_above_hull_meV_per_atom": 35, "magnetic_order": "ferrimagnetic"}, "notes_on_the_results": {"notes": ["Where the asymmetry is near 1, Vzz's sign and axis say little.", "The remaining notes are on the crystal's structure and ground state.", "Its opposed Fe moments are equal, as in an antiferromagnet, and it counts as ferrimagnetic only because no symmetry relates their sites."]}, "run_times": {"this_property": ["r²SCAN+U single point with electric field gradients (10 atoms, 7×7×7 k-mesh, spin-polarised): 27 s on 4 vCPUs (AMD EPYC)."]}}